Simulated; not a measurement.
{"material": "amorphous ErYO₃ on GaN", "family": "amorphous insulators on GaN and silicon carbide", "design": {"channel": "GaN", "host": "Y", "guest": "Er", "share": 0.5, "nitrogen": 0}, "what": "one cell of amorphous ErYO₃", "formula": "Er20Y20O60", "method": "Quenched from the melt with the learned potential PET-MAD, which also gave the vibrations, and relaxed with its cell in r²SCAN (our DFT code). The gap with vibrations is from one snapshot, so its difference from the gap at rest is noisy. A gap is at Γ. It passes over one filled level for every 20 anions, and up to as many empty ones that are spread over fewer than ten atoms. The optical permittivity is from r²SCAN in VASP.", "check_against_measurements": {"summary": "Barriers for holes were compared with 18 photoemission values from three groups, mostly of simple oxides on GaN. A change of insulator within one group's values was 0.63 eV off, against 1.03 eV for predicting no change, but among the metal oxides alone it was hardly better than predicting no change. Barriers for electrons failed the same check (1.6 eV off, no better than no change), and oxynitrides, the interface's own dipole and the other properties are unchecked.", "properties": {"barrier for holes": {"bar": "missed, with an error in a change of 0.63 eV, where 0.5 was allowed and predicting no change gives 1.03", "least_change_taken_as_resolved": "0.65 eV"}}, "failed": {"barrier for electrons": "an error in a change of 1.63 eV, against a bar of 0.50 and 1.60 for predicting no change"}}, "known_limit": "Against 12 measured cases on GaN and SiC, ten of this method's conduction edges were within about 0.8 eV, as often high as low. MgO's was about 3 eV too low, and that of an oxide of Al and Ti 1.5 eV too high. So a change in the barrier for electrons between insulators was no better than predicting none. Where our DFT code holds a lanthanide's 4f shell in the core, it uses pslibrary's PAW files with an added f projector. That projector was set by agreement with VASP, so a repeat in VASP isn't wholly independent.", "caveats": ["The learned potential treated Er as Y. DFT has Er with its 4f shell in the core, so the edges leave out any 4f levels.", "By our own rule, a cell is partly crystallised if its cations' strongest Bragg peak is over half a perfect crystal's. Glassy ones have 0.15 to 0.4 of it, and some lie between.", "The hybrid's gaps of these glasses can miss those of real films by about 2 eV either way. Silica's is 9.9 eV against a measured 8.9 (Afanas'ev and Stesmans, 2000), and MgO's barriers on GaN are 2.3 eV for holes and 0.1 for electrons, against a measured 1.2 and 2.8 (Supardan and colleagues, 2019)."], "quench_ps": 13.8, "partly_crystallised": true, "density_g_cm3": 6.832, "optical_permittivity_zz": 3.766, "gap_ev": {"r2scan": 4.02, "hse06": 4.984, "dielectric_dependent_pbe0": 5.857, "dielectric_dependent_pbe0_with_vibrations": 5.64}, "cations": {"Er": {"anions_around": 6.1, "median_bond_angstrom": 2.268}, "Y": {"anions_around": 6.15, "median_bond_angstrom": 2.277}}, "largest_force_left_ev_angstrom": 0.048, "structure_from_learned_potential": {"lattice_angstrom": [[11.482, 0.0, 0.0], [0.0, 11.482, 0.0], [0.0, 0.0, 11.482]], "sites_fractional": [["O", 0.2342, 0.705, 0.9023], ["Er", 0.9514, 0.3267, 0.4848], ["Er", 0.9564, 0.0672, 0.659], ["O", 0.5544, 0.2326, 0.6246], ["Er", 0.5259, 0.6566, 0.4399], ["O", 0.7926, 0.9678, 0.6255], ["Y", 0.8524, 0.5389, 0.0274], ["Er", 0.291, 0.3444, 0.6975], ["O", 0.5847, 0.3137, 0.3288], ["Y", 0.8126, 0.6262, 0.5468], ["Y", 0.4667, 0.9789, 0.2093], ["O", 0.067, 0.1811, 0.0811], ["O", 0.8112, 0.1483, 0.1019], ["O", 0.6496, 0.5149, 0.5105], ["O", 0.29, 0.2108, 0.8489], ["Er", 0.5176, 0.8153, 0.6971], ["O", 0.4224, 0.4567, 0.7799], ["O", 0.1024, 0.9344, 0.9844], ["Er", 0.9784, 0.7983, 0.0726], ["O", 0.3199, 0.8701, 0.1467], ["O", 0.5252, 0.369, 0.0432], ["Er", 0.458, 0.2382, 0.4533], ["O", 0.2138, 0.8841, 0.3929], ["O", 0.3281, 0.121, 0.1476], ["O", 0.3498, 0.9093, 0.8064], ["O", 0.0171, 0.1338, 0.4923], ["O", 0.9298, 0.4447, 0.6485], ["O", 0.0214, 0.4693, 0.1394], ["O", 0.4064, 0.6947, 0.5886], ["Y", 0.656, 0.9982, 0.9764], ["Y", 0.8154, 0.8395, 0.7838], ["Y", 0.4467, 0.4633, 0.2034], ["O", 0.6784, 0.4008, 0.829], ["O", 0.773, 0.1392, 0.8662], ["O", 0.759, 0.3951, 0.1424], ["O", 0.3457, 0.3432, 0.3228], ["Y", 0.7154, 0.4426, 0.3268], ["O", 0.1543, 0.4552, 0.8575], ["Er", 0.174, 0.0017, 0.1479], ["Y", 0.2549, 0.4802, 0.4451], ["O", 0.8564, 0.6753, 0.174], ["O", 0.992, 0.6387, 0.9416], ["O", 0.1032, 0.3783, 0.3722], ["Y", 0.6657, 0.729, 0.1643], ["Er", 0.9416, 0.0611, 0.3249], ["O", 0.8776, 0.4914, 0.4076], ["Y", 0.0336, 0.5712, 0.7529], ["Y", 0.2666, 0.7384, 0.2794], ["Er", 0.0979, 0.7836, 0.5161], ["O", 0.8962, 0.3549, 0.96], ["Y", 0.6821, 0.1611, 0.2623], ["Y", 0.2008, 0.2767, 0.2299], ["O", 0.4061, 0.4029, 0.5493], ["Er", 0.5706, 0.4135, 0.6571], ["O", 0.933, 0.7294, 0.4446], ["O", 0.7644, 0.0073, 0.3394], ["Y", 0.9979, 0.5966, 0.2991], ["Y", 0.3898, 0.783, 0.9799], ["O", 0.5713, 0.1205, 0.1077], ["O", 0.6414, 0.9089, 0.8116], ["O", 0.1956, 0.4892, 0.6301], ["O", 0.8252, 0.897, 0.9873], ["Y", 0.9266, 0.3028, 0.1532], ["Er", 0.6455, 0.9324, 0.4622], ["O", 0.9982, 0.9382, 0.1986], ["O", 0.5548, 0.8663, 0.0733], ["Er", 0.9394, 0.0634, 0.9621], ["O", 0.1534, 0.639, 0.4038], ["Er", 0.1534, 0.8707, 0.8065], ["Er", 0.312, 0.621, 0.7338], ["Y", 0.1301, 0.2843, 0.9303], ["Er", 0.4124, 0.2182, 0.0086], ["Er", 0.3979, 0.0805, 0.7378], ["Er", 0.5354, 0.5285, 0.9291], ["O", 0.5538, 0.8199, 0.3258], ["O", 0.4762, 0.6873, 0.8356], ["O", 0.9682, 0.9414, 0.8022], ["O", 0.1228, 0.9548, 0.6218], ["Er", 0.6724, 0.1008, 0.7026], ["O", 0.0131, 0.1902, 0.8083], ["O", 0.3744, 0.5894, 0.3347], ["Y", 0.1948, 0.0575, 0.4787], ["O", 0.6016, 0.5778, 0.2636], ["O", 0.1402, 0.1129, 0.3036], ["O", 0.1238, 0.6921, 0.164], ["O", 0.3079, 0.1733, 0.5822], ["Er", 0.8608, 0.3197, 0.7742], ["O", 0.6804, 0.6223, 0.0078], ["O", 0.5299, 0.0745, 0.365], ["O", 0.1396, 0.7163, 0.6885], ["O", 0.6521, 0.7585, 0.5583], ["Y", 0.1763, 0.5602, 0.0253], ["O", 0.8563, 0.249, 0.3281], ["O", 0.5289, 0.1297, 0.8698], ["Y", 0.6954, 0.2797, 0.9927], ["O", 0.5239, 0.9899, 0.6144], ["O", 0.8738, 0.6771, 0.714], ["O", 0.2641, 0.3648, 0.0697], ["O", 0.8237, 0.2155, 0.6241], ["O", 0.3943, 0.6013, 0.0676]]}, "structure_after_r2scan": {"lattice_angstrom": [[11.509, 0.409, 0.054], [0.409, 11.327, -0.038], [0.054, -0.038, 11.357]], "sites_fractional": [["O", 0.2399, 0.7047, 0.8956], ["Er", 0.9609, 0.3305, 0.4816], ["Er", 0.947, 0.066, 0.6593], ["O", 0.5501, 0.2323, 0.623], ["Er", 0.5277, 0.6613, 0.4382], ["O", 0.7923, 0.9651, 0.6259], ["Y", 0.8621, 0.5373, 0.0284], ["Er", 0.2972, 0.3532, 0.706], ["O", 0.5789, 0.3176, 0.3282], ["Y", 0.8091, 0.6255, 0.5496], ["Y", 0.4604, 0.982, 0.2092], ["O", 0.0638, 0.1691, 0.0647], ["O", 0.8119, 0.1448, 0.105], ["O", 0.6496, 0.514, 0.5147], ["O", 0.2881, 0.212, 0.8465], ["Er", 0.5225, 0.8149, 0.6978], ["O", 0.4243, 0.4605, 0.7826], ["O", 0.0983, 0.9276, 0.9863], ["Er", 0.9829, 0.7963, 0.0778], ["O", 0.3158, 0.8744, 0.1467], ["O", 0.5255, 0.3653, 0.0397], ["Er", 0.4546, 0.2407, 0.4556], ["O", 0.2041, 0.8934, 0.3914], ["O", 0.3206, 0.1246, 0.1433], ["O", 0.3487, 0.9096, 0.8033], ["O", 0.0101, 0.1346, 0.496], ["O", 0.9449, 0.4319, 0.648], ["O", 0.0333, 0.4457, 0.1431], ["O", 0.4105, 0.7046, 0.5873], ["Y", 0.6528, 0.9939, 0.9754], ["Y", 0.8216, 0.8352, 0.7863], ["Y", 0.4565, 0.4609, 0.2083], ["O", 0.6758, 0.3991, 0.825], ["O", 0.7682, 0.132, 0.8686], ["O", 0.7628, 0.3969, 0.1429], ["O", 0.3427, 0.3461, 0.3212], ["Y", 0.7186, 0.4332, 0.334], ["O", 0.1579, 0.4462, 0.8505], ["Er", 0.1655, 0.011, 0.145], ["Y", 0.2605, 0.4881, 0.4482], ["O", 0.8622, 0.6747, 0.1748], ["O", 0.0004, 0.6361, 0.9444], ["O", 0.1045, 0.3959, 0.383], ["Y", 0.666, 0.7243, 0.1661], ["Er", 0.9389, 0.059, 0.3341], ["O", 0.8759, 0.4929, 0.4078], ["Y", 0.0411, 0.5708, 0.7478], ["Y", 0.2612, 0.7418, 0.2751], ["Er", 0.0934, 0.7931, 0.5159], ["O", 0.8994, 0.3502, 0.9559], ["Y", 0.6773, 0.1564, 0.2615], ["Y", 0.1969, 0.2926, 0.2248], ["O", 0.4101, 0.4099, 0.5512], ["Er", 0.5698, 0.4118, 0.6542], ["O", 0.9337, 0.7277, 0.4574], ["O", 0.7667, 0.0071, 0.3466], ["Y", 0.0037, 0.5896, 0.305], ["Y", 0.389, 0.7852, 0.979], ["O", 0.5654, 0.1182, 0.1092], ["O", 0.6437, 0.9011, 0.8111], ["O", 0.2039, 0.5025, 0.6338], ["O", 0.8305, 0.8947, 0.9878], ["Y", 0.9269, 0.2899, 0.1551], ["Er", 0.6443, 0.9328, 0.4627], ["O", 0.0069, 0.9332, 0.2084], ["O", 0.5518, 0.8646, 0.0721], ["Er", 0.9358, 0.0584, 0.9568], ["O", 0.1546, 0.6495, 0.4044], ["Er", 0.1547, 0.8744, 0.8046], ["Er", 0.3195, 0.6302, 0.7282], ["Y", 0.1169, 0.2789, 0.9211], ["Er", 0.4092, 0.2217, 0.0065], ["Er", 0.3925, 0.0789, 0.7357], ["Er", 0.5394, 0.5282, 0.9286], ["O", 0.5583, 0.8221, 0.3272], ["O", 0.4815, 0.6859, 0.8314], ["O", 0.9693, 0.9369, 0.7985], ["O", 0.1262, 0.9631, 0.623], ["Er", 0.667, 0.1001, 0.7064], ["O", 0.0039, 0.1823, 0.8036], ["O", 0.3788, 0.595, 0.3376], ["Y", 0.1917, 0.0665, 0.4786], ["O", 0.6046, 0.5761, 0.2671], ["O", 0.1211, 0.1338, 0.2975], ["O", 0.1259, 0.6788, 0.1634], ["O", 0.3059, 0.1826, 0.5798], ["Er", 0.8567, 0.3234, 0.7688], ["O", 0.6829, 0.6137, 0.0088], ["O", 0.5281, 0.0758, 0.3655], ["O", 0.1353, 0.7242, 0.6866], ["O", 0.651, 0.7587, 0.555], ["Y", 0.1874, 0.5549, 0.0168], ["O", 0.8521, 0.2498, 0.3329], ["O", 0.522, 0.1233, 0.8642], ["Y", 0.7, 0.2821, 0.9933], ["O", 0.5248, 0.9901, 0.6158], ["O", 0.8638, 0.6601, 0.7238], ["O", 0.2689, 0.3657, 0.0629], ["O", 0.8083, 0.2154, 0.6313], ["O", 0.4002, 0.6016, 0.0656]]}, "run_times": ["r²SCAN and HSE06 on the channel's crystal in our DFT code (4 atoms): 11 s on 16 vCPUs (Intel Xeon).", "melt, quench and vibrations of the glass with PET-MAD, 6 runs (100 atoms): 722 to 1,623 s each on 4 vCPUs (Intel Xeon).", "r²SCAN relaxation of the glass in our DFT code, 6 runs (100 atoms): 269 to 690 s each on 16 vCPUs (Intel Xeon).", "levels of the glass in our DFT code, once with HSE06 and twice with dielectric-dependent PBE0, 6 runs (100 atoms): 216 to 736 s each on 16 vCPUs (AMD EPYC, Intel Xeon).", "melt and quench of the insulator on the channel with PET-MAD, 10 runs (282 atoms): 687 to 2,097 s each on 16 vCPUs (AMD EPYC, Intel Xeon).", "r²SCAN relaxation of the stack in our DFT code, 10 runs (372 atoms): 693 to 1,261 s each on 16 vCPUs (Intel Xeon)."]}